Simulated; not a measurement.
{"formula": "CaB2C2", "space_group": "P4/mbm", "property": "band gap", "method": {"name": "HSE06, without phonons or spin–orbit coupling", "program": "dft", "known_error": "In our tests HSE06 closed several narrow gaps, of up to 0.3 eV, and an optical one of 0.75 eV. A zero can also be false where the real crystal has a lower symmetry."}, "caution": "The crystal's structure or ground state is in some doubt; see the notes after the results.", "structure": {"cell": {"a": 5.341, "c": 3.738}, "sites": [["Ca", "2a", 0, 0, 0], ["B", "4h", 0.139, 0.639, 0.5], ["C", "4h", 0.3404, 0.8404, 0.5]], "relaxed_in": "r²SCAN", "starting_structure": "a calculated one from the Alexandria database"}, "values": {"band_gap_eV": 0.0}, "ground_state": {"method": "r²SCAN", "program": "dft", "energy_above_hull_meV_per_atom": 22, "band_gap_eV": 0.0, "magnetic_order": "none"}, "notes_on_the_results": {"notes": ["The valence and conduction bands overlap, by at least 0.36 eV.", "The remaining notes are on the crystal's structure and ground state.", "The crystal lies 22 meV per atom above another structure of this formula, one from the Materials Project in space group I4/mcm."]}, "run_times": {"this_property": ["HSE06 single point with band energies (10 atoms, 175 k-points, bands at 5 k-points): 13 s on 16 vCPUs (AMD EPYC)."]}}